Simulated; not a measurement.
{"formula": "Ba3NiIr2O9", "space_group": "P6_3/mmc", "property": "surface energy and work function", "of": {"face": "(0 0 0 1)", "termination": "half a plane of Ni, with BaO3 at 1.18 Å beneath it as cut"}, "method": {"name": "r²SCAN on a slab", "program": "dft", "known_error": "In our r²SCAN tests on four faces of Fe and Ni, work functions were 0.25 to 1.0 eV too low, and Fe's mean surface energy matched measurement; other magnets' are untested."}, "notes": ["The slab was started in the crystal's magnetic order, and no other was tried at the face.", "The surface stress is rough: in our test on one face of a metal, it went from 0.8 to 1.9 N/m with the mesh and the thickness.", "The moments are sizes, for each element's outermost atoms, however deep those lie. Each is within a sphere whose radius is about 0.4 of its atom's shortest bond, so a change in that bond at the face changes the value by that alone.", "The cut leaves half of one plane on each side, and a face that ends in a whole plane can have very different values.", "The cut breaks 20.9 Ba–O (2.88 Å) and 10.5 Ni–O (2.05 Å) bonds per nm², for the two new faces together.", "The slab's atoms weren't shaken in DFT, so any distortion that orders the orbitals at the face may have been missed. In our tests with a U on six faces whose ions have a choice of orbitals, shaking lowered two surface energies, by 12 and 23%.", "The slab is bare and stoichiometric. A learned potential (PET-OMat) chose its cut and starting positions, from which r²SCAN relaxed it. A reconstruction may have been missed, and no other thickness was tried.", "The values leave out spin–orbit coupling.", "The remaining notes are on the crystal's structure and ground state.", "Without a U, r²SCAN can turn an insulating oxide or halide with moments into a metal.", "The magnetic orders were compared without spin–orbit coupling, which is strong on Ir, and can change which is lowest.", "r²SCAN can give a metal moments that are too large, or that the real one lacks, and can choose the wrong order."], "caution": "Some of these results are doubtful; see the notes after them.", "values": {"surface_energy_J_per_m2": 0.88, "work_function_eV": 4.07, "tensile_surface_stress_averaged_over_directions_N_per_m": -0.6, "outer_atoms_move_out_from_slab_middle_A": {"Ni": -0.69}, "moment_within_spheres_of_topmost_atoms_μB": {"Ni": 1.41, "Ir": 0.76}, "their_moment_within_spheres_in_the_crystal_μB": {"Ni": 1.73, "Ir": 0.82}}, "structure": {"cell": {"a": 5.751, "c": 14.201}, "sites": [["Ba", "2b", 0, 0, 0.25], ["Ba", "4f", "1/3", "2/3", 0.0855], ["Ni", "2a", 0, 0, 0], ["Ir", "4f", "1/3", "2/3", 0.6563], ["O", "6h", 0.5133, 0.0266, 0.25], ["O", "12k", 0.1697, 0.3394, 0.582]], "relaxed_in": "r²SCAN", "starting_structure": "a calculated one from the Materials Project", "slab": {"atoms": 60, "thickness_A": 14.2, "surface_cell": {"a": 5.75, "b": 9.96, "gamma": 90.0}}}, "ground_state": {"method": "r²SCAN", "program": "dft", "energy_above_hull_meV_per_atom": 16, "magnetic_order": "ferromagnetic"}, "notes_on_the_results": {"notes": ["In r²SCAN+U (U = 2.4 eV on Ni) the crystal is a metal. Here it's relaxed and cut without the U, which our slabs keep only for closed shells, or for magnets with a clear gap. The slab's d or f electrons may still have settled in other orbitals than the crystal's, which isn't checked directly.", "Another cut of this face gives 0.85 J/m², as the mean of its two sides.", "The remaining notes are on the crystal's structure and ground state.", "The Ir ions lie on a symmetry axis and, by a rough count from the net moment, may have their d level partly filled. Uniform strains that split it led to no clearly lower state, but no run started from a Jahn–Teller distortion that alternates from ion to ion. So r²SCAN could have missed a gap that needs such a distortion, or an order of the orbitals or charges.", "Spin–orbit coupling takes the ground state's density of states at the Fermi level from 0.48 to 0.29 per eV per atom."]}, "run_times": {"this_property": ["The learned potential PET-OMat, first guess at the structure, which DFT may not use (30 atoms): 10 s on 4 vCPUs (AMD EPYC).", "The learned potential PET-OMat, screening and relaxations of candidate slabs, 4 runs: from 1.7 min (at most 96 atoms, 1 face) to 4.5 min (at most 154 atoms, 6 faces) on 16 vCPUs, summing to 12 min.", "r²SCAN relaxation in a fixed cell, 5 runs (spin-polarised, cell with vacuum): from 52 s (30 atoms, 49 k-points, 7 steps) to 24 min (90 atoms, 21 k-points, 14 steps) on 16 vCPUs (AMD EPYC), summing to 53 min.", "r²SCAN single point, 9 runs (spin-polarised): from 45 s (30 atoms, 500 k-points) to 16 min (90 atoms, 40 k-points, cell with vacuum) on 16 vCPUs (AMD EPYC), summing to 53 min.", "Together these used 32 vCPU-hours.", "These runs were for 5 cuts of its faces together."]}}